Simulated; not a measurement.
{"material": "Ag(111) on HfGeO₄(112) (scheelite structure)", "family": "metal films on oxides and halides", "design": {"metal": "Ag(111)", "substrate": "HfGeO4(112)"}, "interface": "Ag(111) on HfGeO₄(112) (scheelite structure)", "metal_structure": "fcc", "model": "A clean film on a clean face, at 0 K. It is strained to a common cell with at least six of its atoms to a layer, and never to a smaller one or a multiple of that, even where the two lattices match, so it usually meets the face at many different sites. The work of adhesion is the work to part them, or twice the metal's surface energy if that is less. The contact angle follows from it by the Young–Dupré equation.", "method": "r²SCAN+rVV10 with PAW at 450 eV, in the DFT code. The learned potential PET-MAD searched for the face's reconstruction and the film's placing, and DFT relaxed the lowest that it found, with the ceramic's lower half held and the film's outer layers rigid. There is no dipole correction. Each material's crystal and surface energy, and an insulator's band edges, were calculated once beforehand, and aren't among this design's timed runs.", "check_against_measurements": {"summary": "The work of adhesion was compared with published wetting, mostly read at second hand (Harding 1970, Ogino 1973, Li 1992, Gladkikh 2015, and others). Nearly all is of liquid drops, whose works were divided by 0.78, the median ratio of the liquids' measured tensions to the calculated surface energies. On 46 pairs, changes were 0.73 J/m² off, against 0.84 for predicting none, but changes of substrate alone were no better than predicting none, and Fe, Co and Ni on silica came out about 1 J/m² too low. So the least change is supported only for a change of metal. A single contact angle, fitted to all pairs, does better, at 0.60. Pairs that reacted in the laboratory were left out, though some are allowed here, such as Ti on MgO. The angle was not scored, and the height and the barrier are unchecked. Three pairs that were found later, on Y₂O₃ and BaTiO₃, were missed by 0.4 to 0.6 J/m², and leave those figures nearly as they are. Only 16 of the listed crystals were compared, so the rest are unchecked, as are films of Sb, Bi and compounds.", "properties": {"work of adhesion": {"bar": "missed, with an error in a change of 0.73 J/m² where at most 0.45 was allowed, and 73% of signs right where 80% were needed", "least_change_taken_as_resolved": "0.8 J/m²"}}, "failed": {"a work of adhesion's change between two substrates": "an error in a change of 0.68 J/m², against a bar of 0.45 and 0.60 for predicting no change"}}, "warnings": ["To fit the cell, the film is strained by over 7% in one direction, far more than a thick film would hold. The work to part is that strained film's, while the metal's surface energy, which sets the contact angle and caps the work of adhesion, is the unstrained one."], "work_of_adhesion_J_per_m2": 1.28, "work_to_part_J_per_m2": 1.28, "work_to_part_before_sides_relax_J_per_m2": 1.9, "work_to_part_by_PET_MAD_J_per_m2": 0.8, "given_back_as_sides_relax_J_per_m2": {"film": 0.03, "ceramic": 0.59}, "contact_angle_degrees": 88, "metal_surface_energy_J_per_m2": 1.24, "ceramic_surface_energy_mean_of_both_faces_J_per_m2": 1.83, "first_layer_above_highest_ceramic_atom_angstrom": 1.83, "first_layer_to_nearest_ceramic_atom": {"Ag–O": {"least_angstrom": 2.29, "mean_angstrom": 2.53, "film_atoms": 12, "film_atoms_near_the_least": 8, "near_means_within_angstrom": 0.35}, "Ag–Ge": {"least_angstrom": 2.59, "mean_angstrom": 3.38, "film_atoms": 12, "film_atoms_near_the_least": 2, "near_means_within_angstrom": 0.35}, "Ag–Hf": {"least_angstrom": 3.2, "mean_angstrom": 3.59, "film_atoms": 12, "film_atoms_near_the_least": 7, "near_means_within_angstrom": 0.35}}, "in_the_top_angstrom_of_a_cell_of_the_bare_face": "5 O", "area_angstrom2": 85.8, "film_principal_strains": [0.0856, -0.0842], "angle_as_laid_between_film_shortest_in_plane_bond_and_face_shortest_repeat_degrees": 12.3, "k_mesh": [3, 3, 1], "electron_barrier_with_HSE06_edges_eV": 3.12, "ceramic_HSE06_gap_on_its_mesh_eV": 6.27, "barrier_range_over_the_middle_atoms_eV": 0.84, "barrier_definition": "The bulk's HSE06 conduction edge, lined up on the electrostatic potential at the slab's middle atoms, less the slab's r²SCAN+rVV10 Fermi level. The range is the span of those atoms' line-ups. That span is between single sites of a thin, relaxed slab, and isn't the mean's error. In 173 test designs the innermost atoms alone moved the mean by at most about 0.25 eV.", "bulk_HSE06_and_r2SCAN_edges_seconds_on_16_CPUs": 67, "crystals": ["HfGeO₄ is indexed in I41/a, with a = 4.846 Å, c = 10.479 Å, as DFT relaxed it. It started from the Crystallography Open Database's entry 1001684, which PET-MAD relaxed first."], "structure_relaxed_by_PET_MAD": {"cell_angstrom": [[-6.853, 6.26, 0.0], [-6.853, -6.26, 0.0], [0.0, 0.0, 27.92]], "elements": ["O", "O", "O", "O", "O", "O", "O", "O", "Ge", "Ge", "Ge", "Ge", "Hf", "Hf", "Hf", "Hf", "O", "O", "O", "O", "O", "O", "O", "O", "O", "O", "O", "O", "O", "O", "O", "O", "Ge", "Ge", "Hf", "Hf", "Hf", "Hf", "Ge", "Ge", "O", "O", "O", "O", "O", "O", "O", "O", "O", "O", "O", "O", "O", "O", "O", "O", "Ge", "Ge", "Hf", "Hf", "Ge", "Ge", "Hf", "Hf", "O", "O", "O", "O", "O", "O", "O", "O", "Ag", "Ag", "Ag", "Ag", "Ag", "Ag", "Ag", "Ag", "Ag", "Ag", "Ag", "Ag", "Ag", "Ag", "Ag", "Ag", "Ag", "Ag", "Ag", "Ag", "Ag", "Ag", "Ag", "Ag", "Ag", "Ag", "Ag", "Ag", "Ag", "Ag", "Ag", "Ag", "Ag", "Ag", "Ag", "Ag", "Ag", "Ag", "Ag", "Ag", "Ag", "Ag", "Ag", "Ag", "Ag", "Ag", "Ag", "Ag"], "positions_angstrom": [[-4.477, 1.032, 5.5], [-11.33, 1.032, 5.5], [-1.642, 1.244, 5.956], [-8.495, 1.244, 5.956], [-6.986, -0.985, 5.787], [-6.986, 5.276, 5.787], [-10.04, -1.47, 6.148], [-3.188, -1.47, 6.148], [-8.503, -0.558, 6.524], [-1.65, -0.558, 6.524], [-7.024, -3.904, 6.681], [-7.024, 2.356, 6.681], [-11.973, -0.535, 6.543], [-5.12, -0.535, 6.543], [-3.523, 2.41, 6.601], [-10.375, 2.41, 6.601], [-5.503, 3.296, 6.473], [-5.503, -2.965, 6.473], [-8.393, -3.063, 7.36], [-8.393, 3.198, 7.36], [-6.332, 0.994, 7.523], [-6.332, -5.266, 7.523], [-3.671, 0.706, 7.761], [-10.524, 0.706, 7.761], [-8.248, -0.677, 8.318], [-1.395, -0.677, 8.318], [-12.298, -0.961, 8.663], [-5.445, -0.961, 8.663], [-3.692, 3.206, 8.645], [-3.692, -3.055, 8.645], [-6.65, 2.865, 9.286], [-6.65, -3.396, 9.286], [-5.14, 3.764, 9.482], [-5.14, -2.496, 9.482], [-8.566, -2.496, 9.482], [-8.566, 3.764, 9.482], [-6.853, -5.626, 9.482], [-6.853, 0.634, 9.482], [-3.426, 0.634, 9.482], [-10.279, 0.634, 9.482], [-1.913, 1.552, 9.652], [-8.768, 1.553, 9.659], [-4.913, 1.175, 10.283], [-11.757, 1.167, 10.3], [-9.936, -0.913, 10.282], [-3.092, -0.925, 10.263], [-7.151, -1.144, 10.656], [-7.161, 5.116, 10.646], [-4.815, 3.704, 11.199], [-4.821, -2.57, 11.196], [-8.956, -2.888, 11.539], [-8.961, 3.366, 11.554], [-7.06, -4.966, 11.681], [-7.04, 1.33, 11.677], [-3.24, 0.947, 12.307], [-10.052, 0.934, 12.409], [-8.525, -4.328, 12.62], [-8.472, 1.968, 12.662], [-10.199, -1.306, 12.324], [-3.37, -1.3, 12.304], [-6.808, -1.326, 12.394], [-6.84, 5.012, 12.393], [-5.11, 1.959, 12.281], [-5.104, -4.333, 12.292], [-12.199, -0.323, 12.828], [-5.334, -0.363, 12.829], [-8.322, -0.891, 13.22], [-1.525, -0.832, 13.19], [-6.559, 3.416, 13.128], [-6.515, -2.914, 13.124], [-3.931, 3.368, 13.52], [-3.936, -2.882, 13.522], [-12.334, 3.018, 15.378], [-15.128, 2.391, 15.179], [-8.958, 6.11, 15.365], [-11.891, 5.668, 15.301], [-14.724, 5.051, 15.467], [-17.549, 4.562, 15.509], [-11.152, 8.206, 15.442], [-14.203, 7.671, 15.148], [-10.132, 0.894, 15.308], [-12.917, 0.359, 15.362], [-6.604, 3.961, 15.442], [-9.402, 3.451, 15.349], [-10.858, 2.378, 17.709], [-13.725, 1.868, 17.659], [-7.452, 5.504, 17.693], [-10.32, 4.981, 17.62], [-13.133, 4.473, 17.706], [-15.955, 3.898, 17.719], [-9.701, 7.566, 17.726], [-12.657, 7.101, 17.6], [-15.481, 6.549, 17.705], [-11.458, -0.22, 17.719], [-11.992, 9.678, 17.788], [-8.004, 2.889, 17.708], [-9.364, 1.75, 20.067], [-12.22, 1.228, 20.067], [-5.938, 4.88, 20.067], [-8.793, 4.358, 20.067], [-11.648, 3.836, 20.067], [-14.504, 3.315, 20.067], [-8.222, 6.966, 20.067], [-11.078, 6.445, 20.067], [-13.933, 5.923, 20.067], [-16.788, 5.402, 20.067], [-10.506, 9.053, 20.067], [-13.362, 8.532, 20.067], [-12.791, 2.793, 22.42], [-15.646, 2.271, 22.42], [-9.364, 5.923, 22.42], [-12.22, 5.401, 22.42], [-15.075, 4.88, 22.42], [-17.93, 4.358, 22.42], [-11.648, 8.01, 22.42], [-14.504, 7.488, 22.42], [-10.506, 0.706, 22.42], [-13.362, 0.184, 22.42], [-7.08, 3.836, 22.42], [-9.935, 3.315, 22.42]]}, "structure_relaxed_by_DFT": {"cell_angstrom": [[-6.853, 6.26, 0.0], [-6.853, -6.26, 0.0], [0.0, 0.0, 27.92]], "elements": ["O", "O", "O", "O", "O", "O", "O", "O", "Ge", "Ge", "Ge", "Ge", "Hf", "Hf", "Hf", "Hf", "O", "O", "O", "O", "O", "O", "O", "O", "O", "O", "O", "O", "O", "O", "O", "O", "Ge", "Ge", "Hf", "Hf", "Hf", "Hf", "Ge", "Ge", "O", "O", "O", "O", "O", "O", "O", "O", "O", "O", "O", "O", "O", "O", "O", "O", "Ge", "Ge", "Hf", "Hf", "Ge", "Ge", "Hf", "Hf", "O", "O", "O", "O", "O", "O", "O", "O", "Ag", "Ag", "Ag", "Ag", "Ag", "Ag", "Ag", "Ag", "Ag", "Ag", "Ag", "Ag", "Ag", "Ag", "Ag", "Ag", "Ag", "Ag", "Ag", "Ag", "Ag", "Ag", "Ag", "Ag", "Ag", "Ag", "Ag", "Ag", "Ag", "Ag", "Ag", "Ag", "Ag", "Ag", "Ag", "Ag", "Ag", "Ag", "Ag", "Ag", "Ag", "Ag", "Ag", "Ag", "Ag", "Ag", "Ag", "Ag"], "positions_angstrom": [[-4.477, 1.032, 5.5], [-11.33, 1.032, 5.5], [-1.642, 1.244, 5.956], [-8.495, 1.244, 5.956], [-6.986, -0.985, 5.787], [-6.986, 5.276, 5.787], [-10.04, -1.47, 6.148], [-3.188, -1.47, 6.148], [-8.503, -0.558, 6.524], [-1.65, -0.558, 6.524], [-7.024, -3.904, 6.681], [-7.024, 2.356, 6.681], [-11.973, -0.535, 6.543], [-5.12, -0.535, 6.543], [-3.523, 2.41, 6.601], [-10.375, 2.41, 6.601], [-5.503, 3.296, 6.473], [-5.503, -2.965, 6.473], [-8.393, -3.063, 7.36], [-8.393, 3.198, 7.36], [-6.332, 0.994, 7.523], [-6.332, -5.266, 7.523], [-3.671, 0.706, 7.761], [-10.524, 0.706, 7.761], [-8.248, -0.677, 8.318], [-1.395, -0.677, 8.318], [-12.298, -0.961, 8.663], [-5.445, -0.961, 8.663], [-3.692, 3.206, 8.645], [-3.692, -3.055, 8.645], [-6.65, 2.865, 9.286], [-6.65, -3.396, 9.286], [-5.14, 3.764, 9.482], [-5.14, -2.496, 9.482], [-8.566, -2.496, 9.482], [-8.566, 3.764, 9.482], [-6.853, -5.626, 9.482], [-6.853, 0.634, 9.482], [-3.426, 0.634, 9.482], [-10.279, 0.634, 9.482], [-1.913, 1.551, 9.629], [-8.768, 1.552, 9.638], [-4.909, 1.185, 10.265], [-11.756, 1.176, 10.282], [-9.936, -0.911, 10.267], [-3.092, -0.925, 10.248], [-7.137, -1.148, 10.635], [-7.152, 5.116, 10.631], [-4.808, 3.707, 11.186], [-4.806, -2.57, 11.181], [-8.958, -2.883, 11.514], [-8.953, 3.364, 11.535], [-7.06, -4.95, 11.658], [-7.032, 1.33, 11.648], [-3.234, 0.953, 12.286], [-10.062, 0.935, 12.383], [-8.518, -4.309, 12.621], [-8.462, 1.959, 12.653], [-10.202, -1.294, 12.314], [-3.366, -1.292, 12.294], [-6.802, -1.316, 12.377], [-6.836, 5.009, 12.38], [-5.104, 1.961, 12.278], [-5.102, -4.326, 12.284], [-12.204, -0.317, 12.797], [-5.33, -0.354, 12.794], [-8.322, -0.878, 13.177], [-1.521, -0.827, 13.16], [-6.552, 3.417, 13.104], [-6.508, -2.901, 13.097], [-3.93, 3.376, 13.487], [-3.935, -2.87, 13.484], [-12.362, 3.038, 15.332], [-15.151, 2.416, 15.163], [-8.946, 6.118, 15.329], [-11.888, 5.683, 15.264], [-14.716, 5.072, 15.419], [-17.545, 4.586, 15.453], [-11.179, 8.225, 15.387], [-14.214, 7.696, 15.128], [-10.133, 0.92, 15.273], [-12.907, 0.376, 15.304], [-6.606, 3.987, 15.392], [-9.427, 3.48, 15.33], [-10.882, 2.379, 17.64], [-13.743, 1.86, 17.597], [-7.453, 5.493, 17.634], [-10.323, 4.98, 17.58], [-13.144, 4.467, 17.65], [-15.973, 3.892, 17.647], [-9.717, 7.565, 17.65], [-12.669, 7.097, 17.545], [-15.492, 6.544, 17.643], [-11.465, -0.222, 17.652], [-12.004, 9.674, 17.713], [-8.014, 2.878, 17.645], [-9.386, 1.737, 19.972], [-12.242, 1.215, 19.972], [-5.96, 4.867, 19.972], [-8.815, 4.346, 19.972], [-11.67, 3.824, 19.972], [-14.526, 3.302, 19.972], [-8.244, 6.954, 19.972], [-11.099, 6.432, 19.972], [-13.955, 5.911, 19.972], [-16.81, 5.389, 19.972], [-10.528, 9.041, 19.972], [-13.384, 8.519, 19.972], [-12.812, 2.78, 22.325], [-15.668, 2.259, 22.325], [-9.386, 5.91, 22.325], [-12.242, 5.389, 22.325], [-15.097, 4.867, 22.325], [-17.952, 4.345, 22.325], [-11.67, 7.997, 22.325], [-14.526, 7.476, 22.325], [-10.528, 0.694, 22.325], [-13.384, 0.172, 22.325], [-7.102, 3.824, 22.325], [-9.957, 3.302, 22.325]]}, "run_times": ["search of a film's placings with PET-MAD (120 atoms): 122 s on 16 vCPUs (AMD EPYC).", "r²SCAN+rVV10 relaxation of a slab, 5 runs (48 to 120 atoms): 63 to 665 s each on 16 vCPUs (AMD EPYC).", "r²SCAN+rVV10 levels of a slab (120 atoms): 118 s on 16 vCPUs (AMD EPYC)."]}